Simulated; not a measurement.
{"material": "amorphous Ga₆₀Zn₄₀ oxide", "family": "amorphous oxide semiconductors", "design": {"base": "Zn", "second": "Ga", "second_percent": 60, "third": null, "third_percent": 0, "fourth": null, "fourth_percent": 0}, "nominal_atomic_percent": {"Ga": 26.09, "O": 56.52, "Zn": 17.39}, "method": "One cell of this glass, which learned potentials quenched from the melt and DFT then relaxed. One cell's values scatter about the glass's. Springs kept the hot anions from pairing. So fast a quench leaves more disorder than a real glass has, and the composition may really crystallise or unmix. VASP then calculated the cells in r²SCAN+rVV10 at one k-point, without spin. A cell counts as relaxed if no force is over 0.15 eV/Å. A learned potential proposes how the ions follow a strain or a field, and directions in which it slides are pinned. That can leave one cell's modulus a fifth too high. The moduli are Voigt's averages, an upper bound. Neighbours are counted within 1.32 times the cation's usual distance to its three nearest anions, and their means are over the cations. The mean bond length averages each kind of bond's median. The formation energy is from the elements' crystals and molecules, whose runs had their own cutoff and k-meshes, with no correction. The electrons' responses are plain r²SCAN's. ε∞ is from our DFT code, by perturbation theory on a 3×3×3 mesh, with the cells as VASP had relaxed them. The ions' part of κ is VASP's, with Born charges from a finite field at one k-point. The spectrum is VASP's, of independent electrons on a 3×3×3 mesh, with the empty bands raised by HSE06's shift. Tauc's line is fitted where α is 30,000 to 200,000 per cm, and no gap is given where it ends well below the cells' lowest transitions. The index is at 633 nm, from our DFT code's ε∞, with that spectrum's dispersion.", "check_against_measurements": {"summary": "Against measurements on dense films and bulk glasses of oxides and oxynitrides, this method's mean error, and its root-mean-square error in a change, were: density 1% low and 5% (45 cases); Young's modulus 18% low and 21% (29 cases); index 1% high and 3% (34 cases); dielectric constant κ 3% low and 37% (76 cases); Tauc gap 13% low and 23% (31 cases, and 1 with no value). Over amorphous materials of all sorts, they were 1% high and 2% for 50 bond lengths, and 1% high and 13% for 53 coordination numbers. No formation energy or thermal conductivity was compared. Those cases had ε∞ from VASP's finite field at one k-point, so the index and κ with our DFT code's ε∞ haven't been compared with measurements.", "properties": {"density": {"bar": "met", "least_change_taken_as_resolved": "12%"}, "Young's modulus": {"bar": "missed, with an error in a change of 21% (23% among films), against a bar of 11% and 64% for predicting no change", "least_change_taken_as_resolved": "26%"}, "refractive index": {"bar": "missed, with an error in a change of 4.1% among films, against a bar of 3.5% and 19% for predicting no change", "least_change_taken_as_resolved": "7%"}, "dielectric constant κ": {"bar": "missed, with an error in a change of 37% (45% among films), against a bar of 15% and 90% for predicting no change", "least_change_taken_as_resolved": "57%"}, "mean bond length": {"bar": "missed, with an error in a change of 2.7% among films, against a bar of 2% and 22% for predicting no change", "least_change_taken_as_resolved": "4%"}, "mean coordination number": {"bar": "missed, with an error in a change of 13% (15% among films), against a bar of 10% and 69% for predicting no change", "least_change_taken_as_resolved": "17%"}}}, "atoms_in_the_cell": {"Ga": 26, "O": 56, "Zn": 17}, "density_g_per_cm3": 5.149, "youngs_modulus_gpa": 101.276, "mean_coordination": 4.372, "mean_bond_length_angstrom": 1.922, "formation_energy_ev_per_atom": -1.841, "static_dielectric_constant": 11.853, "refractive_index": 1.941, "bulk_modulus_gpa": 82.153, "shear_modulus_gpa": 39.117, "electronic_dielectric_constant": 3.633, "hse06_gap_between_levels_at_gamma_ev": 2.793, "failures": [], "structure_from_the_learned_potential": {"cubic_cell_side_angstrom": 10.766, "positions_angstrom": {"Ga": [[1.021, 4.617, 4.771], [7.427, 6.761, 1.957], [5.14, 0.567, 1.551], [10.016, 6.943, 3.814], [9.583, 0.517, 5.793], [0.398, 9.446, 2.453], [7.31, 1.515, 3.783], [2.91, 3.067, 2.665], [8.922, 2.512, 9.189], [0.338, 6.801, 6.981], [4.954, 0.674, 5.895], [6.241, 5.913, 7.135], [8.181, 4.521, 4.483], [1.139, 9.689, 9.877], [2.098, 1.422, 5.928], [8.583, 8.014, 6.747], [2.612, 6.844, 3.545], [1.465, 1.806, 8.724], [6.18, 1.154, 9.154], [9.87, 7.619, 0.719], [4.623, 8.062, 1.544], [5.877, 9.039, 7.268], [4.191, 3.361, 7.819], [6.409, 4.499, 10.168], [10.214, 3.526, 6.792], [2.898, 4.402, 10.347]], "O": [[0.602, 5.063, 6.564], [5.11, 7.665, 10.627], [2.387, 0.467, 7.734], [7.198, 4.608, 6.028], [2.404, 5.855, 9.466], [5.279, 0.102, 7.808], [0.997, 2.521, 7.006], [3.916, 7.805, 4.617], [10.121, 5.877, 0.266], [7.367, 8.777, 8.363], [6.962, 7.331, 6.094], [0.707, 0.469, 2.297], [3.662, 1.579, 1.992], [4.028, 9.761, 2.019], [6.11, 7.769, 2.684], [0.632, 0.196, 5.567], [6.385, 1.69, 5.372], [6.792, 5.208, 1.221], [10.098, 3.078, 1.816], [9.019, 1.965, 6.888], [2.027, 3.813, 1.156], [1.602, 2.917, 4.055], [1.762, 7.897, 6.918], [4.701, 4.289, 0.008], [9.645, 7.143, 8.079], [8.074, 7.718, 0.5], [0.355, 8.926, 0.586], [1.737, 0.642, 10.45], [7.494, 3.308, 3.311], [0.659, 5.818, 3.273], [1.673, 8.523, 3.391], [10.665, 2.229, 9.665], [5.72, 9.725, 5.572], [6.703, 0.651, 2.342], [4.823, 7.544, 7.678], [4.357, 3.983, 3.292], [5.935, 2.865, 8.383], [6.937, 5.787, 8.918], [4.6, 4.988, 6.938], [2.921, 2.982, 9.087], [3.811, 2.475, 6.243], [3.56, 6.591, 1.988], [2.802, 9.03, 9.647], [9.955, 7.389, 5.543], [9.181, 4.088, 8.232], [9.914, 3.844, 4.878], [10.718, 9.912, 8.548], [7.975, 0.904, 9.255], [9.07, 0.991, 4.095], [7.763, 3.273, 10.479], [5.075, 0.551, 10.458], [3.363, 0.395, 4.967], [2.66, 5.557, 4.931], [8.447, 6.021, 3.382], [8.761, 9.834, 6.498], [9.748, 8.251, 2.578]], "Zn": [[4.89, 5.082, 1.827], [2.498, 0.189, 1.423], [7.212, 2.795, 6.743], [9.251, 5.669, 9.272], [10.536, 2.108, 3.492], [3.401, 6.99, 6.389], [0.341, 4.76, 1.492], [4.187, 4.193, 5.147], [8.833, 10.16, 8.473], [8.182, 3.523, 1.552], [3.214, 9.552, 4.059], [1.193, 9.723, 6.998], [6.789, 7.652, 9.8], [3.599, 7.288, 9.404], [3.716, 10.597, 9.115], [5.874, 8.119, 4.534], [0.322, 1.786, 0.717]]}}, "structure_relaxed_by_dft": {"cubic_cell_side_angstrom": 10.72, "positions_angstrom": {"Ga": [[1.029, 4.586, 4.791], [7.4, 6.746, 1.94], [5.134, 0.522, 1.553], [9.985, 6.944, 3.823], [9.546, 0.506, 5.767], [0.358, 9.479, 2.489], [7.288, 1.487, 3.756], [2.919, 3.041, 2.668], [8.888, 2.477, 9.146], [0.365, 6.768, 7.04], [4.917, 0.696, 5.859], [6.211, 5.912, 7.114], [8.142, 4.502, 4.454], [1.142, 9.643, 9.823], [2.082, 1.448, 5.812], [8.557, 7.971, 6.733], [2.557, 6.808, 3.531], [1.463, 1.765, 8.656], [6.164, 1.139, 9.129], [9.807, 7.649, 0.725], [4.543, 7.995, 1.509], [5.856, 9.02, 7.218], [4.173, 3.347, 7.793], [6.371, 4.442, 10.103], [10.168, 3.517, 6.786], [2.857, 4.372, 10.3]], "O": [[0.621, 5.035, 6.587], [5.061, 7.548, 10.57], [2.408, 0.444, 7.648], [7.144, 4.601, 5.993], [2.331, 5.822, 9.407], [5.263, 0.119, 7.763], [0.991, 2.492, 6.948], [3.884, 7.759, 4.586], [10.034, 5.885, 0.306], [7.331, 8.739, 8.331], [6.937, 7.31, 6.046], [0.723, 0.537, 2.286], [3.675, 1.563, 1.981], [3.981, 9.698, 2.004], [6.031, 7.695, 2.658], [0.636, 0.179, 5.48], [6.371, 1.692, 5.345], [6.786, 5.185, 1.19], [10.063, 3.105, 1.827], [8.982, 1.945, 6.874], [1.986, 3.751, 1.157], [1.625, 2.872, 4.088], [1.801, 7.857, 6.943], [4.661, 4.262, 0.008], [9.606, 7.13, 8.109], [8.009, 7.765, 0.504], [0.341, 8.956, 0.608], [1.762, 0.649, 10.373], [7.446, 3.285, 3.285], [0.674, 5.807, 3.281], [1.626, 8.508, 3.406], [10.637, 2.238, 9.616], [5.676, 9.696, 5.516], [6.709, 0.56, 2.335], [4.815, 7.508, 7.641], [4.37, 3.976, 3.272], [5.922, 2.868, 8.375], [6.924, 5.758, 8.884], [4.569, 4.979, 6.922], [2.902, 2.949, 9.047], [3.822, 2.461, 6.208], [3.469, 6.53, 1.951], [2.812, 8.977, 9.658], [9.958, 7.353, 5.566], [9.111, 4.079, 8.202], [9.878, 3.83, 4.864], [10.695, 9.888, 8.475], [7.954, 0.863, 9.241], [9.047, 0.961, 4.057], [7.728, 3.223, 10.438], [5.053, 0.507, 10.417], [3.36, 0.426, 4.869], [2.672, 5.508, 4.922], [8.418, 6.014, 3.373], [8.695, 9.79, 6.458], [9.668, 8.264, 2.598]], "Zn": [[4.881, 5.086, 1.81], [2.499, 0.185, 1.386], [7.18, 2.795, 6.722], [9.149, 5.643, 9.273], [10.495, 2.107, 3.476], [3.396, 6.908, 6.349], [0.339, 4.782, 1.509], [4.225, 4.165, 5.126], [8.809, 10.084, 8.455], [8.159, 3.543, 1.54], [3.204, 9.506, 4.039], [1.222, 9.678, 6.913], [6.742, 7.625, 9.761], [3.56, 7.237, 9.314], [3.697, 10.551, 9.068], [5.849, 8.088, 4.494], [0.395, 1.864, 0.714]]}}, "run_times": ["r²SCAN response to a field in our DFT code, 4 runs (99 to 101 atoms): 26 to 31 s each on one H100."]}